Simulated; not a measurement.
{"formula": "V2Te2O9", "space_group": "P2_1/c", "property": "refractive index and optical absorption", "method": {"name": "r²SCAN by independent particles, moved to HSE06's gap, without excitons, local fields, phonons or spin–orbit coupling", "program": "dft", "known_error": "In our tests on 54 crystals with direct gaps over 1.2 eV, it missed the refractive index measured below the gap by 3% on average, while Abbe numbers were about a quarter too high, and absorption near the edge was often only half the measured."}, "notes": ["If p, d or f levels of Te form a band edge, spin–orbit coupling mixes them, which can brighten a weak or forbidden transition, though not one that parity forbids, and can shrink the spread between polarisations.", "The onsets share the error of HSE06's gap. In our tests on 25 oxides of early transition metals to which it gave 2 to 4 eV, HSE06 missed the measured gap, mostly an edge of absorption, by 0.4 eV on average, and was usually too wide.", "Coordinates of k are in the reciprocal axes of the conventional cell.", "The remaining notes are on the crystal's structure and ground state.", "In our tests on thirteen oxides of pentavalent V, the gap in r²SCAN was from 13% narrower than the measured one to 30% wider, and more often wider."], "structure": {"cell": {"a": 7.23, "b": 9.583, "c": 10.112, "beta": 93.96}, "sites": [["V", "4e", -0.0012, 0.249, 0.0397], ["V", "4e", 0.2915, 0.537, 0.2645], ["Te", "4e", 0.1377, 0.0205, 0.2881], ["Te", "4e", 0.4565, 0.2207, 0.5623], ["O", "4e", 0.0727, 0.6378, 0.57], ["O", "4e", 0.0611, 0.6394, 0.3058], ["O", "4e", 0.0951, 0.0601, 0.6739], ["O", "4e", 0.1695, 0.1512, 0.4292], ["O", "4e", 0.1906, 0.6417, 0.9498], ["O", "4e", 0.2435, 0.1963, 0.125], ["O", "4e", 0.3472, 0.0422, 0.8983], ["O", "4e", 0.4081, 0.7024, 0.2802], ["O", "4e", 0.4452, 0.0418, 0.6433]], "relaxed_in": "r²SCAN", "starting_structure": "a measured one from the Crystallography Open Database"}, "values": {"refractive_index_at_long_wavelengths": 2.24, "electronic_permittivity": 5.03, "refractive_index_at_589_nm": 2.35, "refractive_index_at_589_nm_by_polarisation": {"at 29° from c": 2.25, "along b": 2.37, "at 33° from a": 2.42}, "birefringence_at_long_wavelengths": 0.144, "birefringence_at_589_nm": 0.164, "abbe_number": 15, "onset_of_direct_absorption_at_1_per_μm_eV": 3.32, "onset_above_band_gap_eV": 0.08, "onset_of_direct_absorption_at_10_per_μm_eV": 3.56, "direct_absorption_at_589_nm_per_μm": 0, "efficiency_of_an_ideal_solar_cell_0.5_μm_thick_by_direct_absorption_percent": 2.1}, "ground_state": {"method": "r²SCAN", "program": "dft", "energy_above_hull_meV_per_atom": 0, "magnetic_order": "none"}, "notes_on_the_results": {"notes": ["Every transition is moved up by 1.04 eV, which makes the least direct gap 3.28 eV, as in HSE06. The band gap in HSE06 is 3.23 eV, and without phonons nothing is absorbed between the two.", "The transition across r²SCAN's least direct gap, at a point near k = (0.5, 0.39, 0), is forbidden or nearly so: its Kane energy 2|p|²/m is under 0.01 eV. The first transition at that point whose mean Kane energy is 1 eV or more lies 1.81 eV higher.", "Some polarisation reaches 1 per μm at 3.29 eV, and at 3.50 eV all of them do, a spread of 0.20 eV. The first polarisation lies nearly perpendicular to the bc plane and the last along c, 88° apart.", "Up to 10 eV, the mean ε₂, smoothed by 0.1 eV, has a peak of 7.2 at 7.4 eV."]}, "run_times": {"this_property": ["HSE06 single point with band energies (52 atoms, 16 k-points, bands at 6 k-points): 65 s on 32 vCPUs (AMD EPYC).", "r²SCAN single point with independent-particle optics (52 atoms, 24 k-points, 12-point k-mesh for the optics, 415 bands, k·p interpolation between the k-points): 78 s on 16 vCPUs (AMD EPYC).", "r²SCAN single point with independent-particle optics (52 atoms, 24 k-points, 1 k-point for the optics, 113 empty bands): 43 s on 16 vCPUs (AMD EPYC).", "Together these used 67 vCPU-minutes."]}}